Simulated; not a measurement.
{"formula": "Ag3AuZn", "space_group": "C2/m", "property": "electric field gradients and quadrupole couplings", "method": {"name": "r²SCAN", "program": "dft", "known_error": "These runs use's own PAW data, which differ from the ground state's."}, "notes": ["The gradients are for atoms at rest. Vzz is the tensor's principal value of largest size. A coupling is the size of eQVzz/h, for the isotope's tabulated quadrupole moment Q (Stone, IAEA, INDC(NDS)-0833, 2021). A site's number counts its element's sites in the structure's order.", "Spin–orbit coupling is left out, which can move the gradients at and beside Au. In our tests it moved some heavy elements' by next to nothing, and Bi's in Bi₂Se₃ by over half."], "caution": "Some of these results are doubtful; see the notes after them.", "structure": {"cell": {"a": 14.437, "b": 4.059, "c": 5.747, "beta": 97.84}, "sites": [["Ag", "4i", 0.0007, 0, 0.257], ["Ag", "4i", 0.2042, 0, 0.8436], ["Ag", "4i", 0.4009, 0, 0.9634], ["Au", "4i", 0.3855, 0, 0.4632], ["Zn", "4i", 0.1964, 0, 0.337]], "relaxed_in": "r²SCAN", "starting_structure": "a calculated one from the Alexandria database"}, "values": {"sites": {"Ag1": {"Vzz_1e21_V_per_m2": -0.68, "asymmetry": 0.85}, "Ag2": {"Vzz_1e21_V_per_m2": 3.62, "asymmetry": 0.03}, "Ag3": {"Vzz_1e21_V_per_m2": -2.63, "asymmetry": 0.45}, "Au": {"Vzz_1e21_V_per_m2": -5.92, "asymmetry": 0.87, "Vzz_axis": "towards a neighbouring Ag", "isotope": "197Au", "quadrupole_coupling_size_MHz": 78.4, "highest_NQR_line_MHz": 43.9}, "Zn": {"Vzz_1e21_V_per_m2": 2.02, "asymmetry": 0.57, "isotope": "67Zn", "quadrupole_coupling_size_MHz": 5.97, "highest_NQR_line_MHz": 1.69}}}, "ground_state": {"method": "r²SCAN", "program": "dft", "energy_above_hull_meV_per_atom": 22, "magnetic_order": "none"}, "notes_on_the_results": {"notes": ["By Löwdin's projections in the DFT code, Au's d orbitals hold 9.79 electrons, and dxy + dx²−y² − (dxz + dyz)/2 − dz² is 0.00, with z along the axis of Vzz. These counts move charge from anions to cations, so they compare only between sites with like neighbours, and to about 0.03 electron. A positive imbalance makes Vzz more positive, but uneven p orbitals, which aren't counted, often outweigh it.", "The gradient at Au is less sure than the known error says. Those of linear gold(I) were 11 to 38% too small, and those of square-planar gold(III) up to 1.9 mm/s off, most of all where the measured one is near zero.", "At Ag1, Ag2, Ag3 and Zn, a coarser mesh of k-points may change the gradient by up to a quarter, or by 0.04 × 10²¹ V/m² where it is small.", "Where the asymmetry is near 1, Vzz's sign and axis say little."]}, "run_times": {"this_property": ["r²SCAN single point with electric field gradients (10 atoms, 2,520 k-points): 72 s on 16 vCPUs (Intel Xeon).", "r²SCAN single point with electric field gradients on a coarser k-mesh as a check (10 atoms, 1,200 k-points): 18 s on 16 vCPUs (Intel Xeon).", "r²SCAN single point (10 atoms, 576 k-points): 27 s on 16 vCPUs (AMD EPYC).", "Together these used 31 vCPU-minutes."]}}